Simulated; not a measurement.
{"formula": "InGaUCl6", "space_group": "P-31c", "property": "effective masses", "method": {"name": "r²SCAN+U without spin–orbit coupling or phonons, as the bare bands' conductivity masses, averaged over each edge's carriers at 300 K", "program": "The DFT code and BoltzTraP2 26.3.1", "known_error": "We have no test on magnets or on bands as narrow as its electrons', whose masses depend strongly on the functional and the U, and whose real carriers often hop as small polarons."}, "notes": ["A carrier's mass is the harmonic mean over directions.", "The distance to the next band is the least at one k-point, among the states within 0.1 eV of the edge.", "A density-of-states mass is that of one band with both spins which would hold as many carriers.", "The moments are held in their order, which a real crystal may have lost at 300 K. Another order, even of nearly the same energy, can halve or double a heavy mass.", "These masses can depend strongly on the U, and with the same U two codes differed by a quarter in one of our tests. Real carriers in such a crystal may hop as small polarons, which are left out.", "In reality an actinide's 5f bands are much changed by spin–orbit coupling and by correlation, which are left out, so the figures for any edge that is made of them are only a rough guide.", "The remaining notes are on the crystal's structure and ground state.", "The ground state's moments on uranium are the spins alone, without the orbital moments that spin–orbit coupling brings. The real moments on uranium, and their order, may be quite different, or they may vanish.", "In our tests on UO₂, CeO₂ and CeF₃, the gap in r²SCAN+U was about 1 to 3 eV too narrow (against the measured gaps in Chen and Kaltsoyannis, J. Phys. Chem. C 126, 11426, 2022; Lukens et al., Chemical Science, 2023; and Itoh et al., Journal of Luminescence, 2009).", "With spin–orbit coupling a gap in r²SCAN+U is usually too narrow, so it needn't be nearer the real one than the gap without.", "r²SCAN+U can choose the wrong magnetic order, or give one to a crystal that really has none."], "caution": "Some of these results are doubtful; see the notes after them.", "structure": {"cell": {"a": 7.45, "c": 12.699}, "sites": [["In", "2b", 0, 0, 0], ["Ga", "2c", "1/3", "2/3", 0.25], ["U", "2d", "2/3", "1/3", 0.25], ["Cl", "12i", 0.0358, 0.3825, 0.6312]], "relaxed_in": "r²SCAN+U (U = 1 eV on uranium)", "starting_structure": "a calculated one from the Alexandria database"}, "values": {"electron_mass_mₑ": 36, "electron_masses_by_direction_mₑ": {"in the ab plane": 47, "along c": 25}, "electron_density_of_states_mass_mₑ": 14, "effective_density_of_conduction_states_at_300_K_per_cm3": 1.3e+21, "conduction_bottom_at": "M", "distance_to_the_next_conduction_band_of_its_spin_eV": 0.0, "distance_to_the_conduction_bottom_of_the_other_spin_eV": 0.92, "hole_mass_mₑ": 1.1, "hole_masses_by_direction_mₑ": {"in the ab plane": 0.9, "along c": 2.0}, "hole_density_of_states_mass_mₑ": 0.72, "effective_density_of_valence_states_at_300_K_per_cm3": 1.5e+19, "valence_top_at": "Γ", "distance_to_the_next_valence_band_of_its_spin_eV": 0.04, "distance_to_the_valence_top_of_the_other_spin_eV": 0.5}, "ground_state": {"method": "r²SCAN+U", "program": "dft", "energy_above_hull_meV_per_atom": 122, "magnetic_order": "ferromagnetic", "kind_of_order_is_decided_in_this_method": false}, "notes_on_the_results": {"notes": ["The gap of these bands, 1.29 eV, is well under HSE06's, 2.45, so their edges may be other states than the real ones, or have other shapes.", "The remaining notes are on the crystal's structure and ground state.", "The magnetic order is undecided, since the lowest states are too close to rank with confidence. The spins lie 7.5 Å or more apart and hardly couple, so they would be paramagnetic at all but the lowest temperatures.", "The gap depends on the order: in r²SCAN+U and on the same k-points, another state, with opposed spins and no net moment, has a gap that is 0.17 eV wider."]}, "run_times": {"this_property": ["r²SCAN+U single point with band energies, 6 runs (18 atoms, 75 k-points, spin-polarised): from 28 s (bands at 88 k-points) to 3.5 min (bands at 320 k-points) on 16 vCPUs, summing to 10 min.", "BoltzTraP2, band interpolation and Boltzmann transport (18 atoms, 7 bands, 107 irreducible k-points): 10 s on 4 vCPUs (AMD EPYC).", "Together these used 2.7 vCPU-hours."]}}